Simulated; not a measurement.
{"formula": "NdBi2O4I", "space_group": "P4/mmm", "property": "point defect", "of": {"defect": "Mg on Nd's site"}, "method": {"name": "r²SCAN supercell at one k-point, searched from several starting structures in PBEsol, corrected for its size, and set against HSE06's band edges", "program": "VASP 6.6.1, with our DFT code for the band edges and the permittivity, and pydefect 0.10.1 for the correction", "known_error": "Twenty-four acceptors' levels were 0.26 eV from measured ones on average, and mostly too deep; formation energies were 0.5 eV off for Schottky and Frenkel pairs, nearly all in halides, and a like calculation of neutral oxygen vacancies was 0.8 eV off."}, "notes": ["Charges from +1 to −1 were calculated, in a supercell of 64 atoms whose images lie 11.3 Å apart. There, at one mean-value k-point, away from Γ, VASP relaxed ten defect structures with PBEsol, and then, with r²SCAN, the best at each charge that the defect held. A relaxation stops, often at its first step in the second functional, once it is predicted to gain under 4 meV more in the first or 8 meV in the second, and that gain is counted. One that runs out of steps may have up to 50 meV left. The size correction (after Kumagai and Oba) uses a static permittivity of 17 to 37 by axis.", "The competing phases have Nd only as trivalent, so a real phase with another valence could raise the defect's least cost.", "I₂ and O₂ are taken as no richer than at 1000 K and 1 bar, and all else is at 0 K.", "This Mg has no valence electron left to give once the defect's charge is −1, so at +1 the further holes are on the host's atoms. Only the nearest neighbours are listed, so longer bonds may be left out.", "The remaining notes are on the crystal's structure and ground state.", "Nd is calculated as trivalent, with its 4f electrons held in the core, so their moment and levels are left out. Its PAW file is pslibrary's, regenerated with an added f projector that was set by agreement with VASP.", "The gap in r²SCAN is typically 20 to 30% too narrow, by our tests.", "With spin–orbit coupling a gap in r²SCAN is usually too narrow, so it needn't be nearer the real one than the gap without.", "The ground state's values with spin–orbit coupling are our DFT code's without it, plus the changes that VASP finds in r²SCAN, since our DFT code can't add it with our PAW files that hold 4f electrons in the core."], "caution": "Some of these results are doubtful; see the notes after them.", "values": {"host_band_gap_eV": 2.04, "stable_charges": [1, -1], "further_charges_may_be_stable": true, "transition_levels": [{"charges": "+1/-1", "above_valence_band_eV": 0.24, "below_conduction_band_eV": 1.8}], "formation_energy_with_fermi_level_at_valence_band_top_eV": {"+1": 2.4, "-1": 2.89}, "formation_energy_with_fermi_level_in_mid_gap_eV": 1.87, "growth_for_these_energies": {"favours_the_defect": "most", "chemical_potentials_from_elements_at_0_K_eV": {"Mg": -4.61, "Nd": -7.48}, "in_equilibrium_with": ["I₂ gas at 1000 K and 1 bar", "solid Nd₃Bi₅O₁₂ (structure by analogy)", "solid MgO from the Materials Project", "solid Bi₅O₇I from the Materials Project"]}}, "structure": {"cell": {"a": 3.978, "c": 9.744}, "sites": [["Nd", "1a", 0, 0, 0], ["Bi", "2h", 0.5, 0.5, 0.2587], ["O", "4i", 0, 0.5, 0.1499], ["I", "1b", 0, 0, 0.5]], "relaxed_in": "r²SCAN", "starting_structure": "a measured one from the Crystallography Open Database"}, "ground_state": {"method": "r²SCAN", "program": "our DFT code", "energy_above_hull_meV_per_atom": 0, "magnetic_order_without_4f_moments": "none"}, "notes_on_the_results": {"notes": ["Aligned by the mean electrostatic potential, HSE06's valence-band top lies 0.35 eV below r²SCAN's, and its conduction-band bottom 0.09 eV above r²SCAN's, whose gap is 1.60 eV with the supercell's settings. These values leave out spin–orbit coupling, which narrows the ground state's gap by 0.34 eV. The 4f electrons of Nd are held in the core, so any band edge, level or trapping that they would bring is left out. Unless it is said below, a deep level stays put while those edges move, so its depth changes by that edge's shift.", "The level (+1/−1) takes more than one electron at once, but there the charge 0 lies 0.05 eV higher with its hole self-trapped (and its self-interaction taken out), so near that a negative U isn't shown.", "At a charge of −1, it has 8 O at 2.37 to 2.40 Å, where Nd had 8 O at 2.47 Å. At a charge of +1, it has 7 O at 2.16 to 2.56 Å, where Nd had 8 O at 2.47 Å (of which 1 O is now 2.94 Å away), and lies 0.3 Å off the site, and one O atom has moved 1.5 Å off its site, and two O have formed a bond of 1.51 Å.", "The following capture's numbers are only for information, and aren't settled, since one of its two states is never stable. At a charge of 0 the defect can capture an electron from the conduction-band bottom, which frees 1.85 eV. The atoms then move, by 6.3 amu^½ Å in mass-weighted distance, and give 0.92 eV to phonons, so the emission peaks at 0.93 eV. Of that relaxation, 0.25 eV is the correction for the cell's size, mostly for the ions' polarisation beyond it. The motion and its forces are only those within the cell. By the forces that set off that motion, the phonons' mean energy is 36 meV, and so the Huang–Rhys factor is 26. That makes the band 0.43 eV wide at half its height in the cold, and 0.55 eV at 300 K. The two states' parabolas cross 0.24 eV up, which is the classical barrier to capture without light. Any error in HSE06's gap passes into these energies. This capture is at the level (0/−1), 0.19 eV above the valence-band top and 1.85 eV below the conduction-band bottom. That isn't among the levels above, since the state at a charge of 0 misses being stable by 0.05 eV where it comes nearest. In that state the hole traps itself. 69% of its orbital is on one O, with 8% on another O nearby. The first O's 2 bonds to Bi, of 2.22 Å, lengthen by between 0.04 and 0.09 Å, its bond to Mg, of 2.38 Å, lengthens by 0.68 Å, and its bond to Nd, of 2.45 Å, lengthens by 0.09 Å. The O moves 0.39 Å relative to those neighbours.", "With the Fermi level at the valence-band top, the formation energy is 2.70 eV at a charge of 0. By these runs that charge is never stable.", "The remaining notes are on the crystal's structure and ground state.", "The ground state's band edges weren't searched for again with spin–orbit coupling, so its gap with that may be too wide."]}, "run_times": {"this_property": ["Our DFT code, r²SCAN single point, 2 runs (8 atoms): 6 s (64 k-points) and 10 s (256 k-points) on 4 vCPUs (Intel Xeon).", "Our DFT code, HSE06 single point with band energies (8 atoms, 64 k-points, bands at 1 k-point): 30 s on 16 vCPUs (Intel Xeon).", "Our DFT code, r²SCAN single point with band energies (8 atoms, 150 k-points, bands at 4 k-points): 7 s on 4 vCPUs (Intel Xeon).", "Our DFT code, r²SCAN DFPT Γ-point phonons, permittivity and Born charges with their ground state (8 atoms, 100 k-points, 400-point k-mesh for the field's response in a reduced basis, 864-point k-mesh for the sum of the electric susceptibility): 2.0 min on 16 vCPUs (AMD EPYC).", "pydefect, finite-size charge corrections, 15 runs: 2 to 3 s each on 4 vCPUs (AMD EPYC), summing to 40 s.", "Its runs, timed or not, include those on the perfect crystal, and any on an element, but not those behind its hull of competing phases."]}}